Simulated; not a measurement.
{"property": "XPS core-level shifts at a defect", "host": "monoclinic ZrO₂", "formula": "ZrO2", "space_group": "P2_1/c", "defect": "Ca on a site of Zr next to an interstitial F", "symbol": "Ca_Zr–F_i(-3)", "charge": -3, "series": ["Core-level shifts of F in monoclinic ZrO₂", "Core-level shifts of Ca in monoclinic ZrO₂", "Core-level shifts of the host's atoms around a guest on a site of Zr next to an interstitial F in monoclinic ZrO₂"], "method": "Every value is calculated by DFT, and not measured, in the plane-wave PAW program VASP 6.6.1. The cell has 144 sites, on a lattice from r²SCAN in our DFT code, with one mean-value k-point, a cutoff of 410 eV and the PAW files Ca_sv, F, O and Zr_sv. The start is the lowest state of this charge in an earlier search of many sites, shapes and spins, in r²SCAN and HSE06. Its relaxation is in the meta-GGA r²SCAN, as a closed shell. That state's bonds, charges and core levels are used to choose at most three atoms, within 5.5 Å of the defect. On that structure, r²SCAN, the screened hybrid HSE06 and the GGA PBEsol give each one's binding energy as the difference of two total energies (ΔSCF), without and with a whole core hole. Its electron leaves the cell, the valence electrons relax, and the atoms and the other core electrons are held. The hole has no spin, and there is no spin–orbit coupling. Such an energy holds a constant of the PAW file, so only its shift is given, from a reference in the same supercell. Our own code aligns each cell with the perfect one by its far atoms' core levels, and takes out the potential of a charged defect's images, as Kumagai and Oba's point charges (Phys. Rev. B 89, 195205) in the crystal's calculated static permittivity. Bader charges are from critic2, with the smooth valence density summed in the whole density's basins, so they can differ from all-electron ones. The warm-ups start from neutral atoms' density, which in a charged cell draws a harmless warning from VASP's mixer (BRMIX).", "definitions": "A positive shift is to a higher binding energy. It's that between two peaks of one sample, with one Fermi level, in the limit of few defects. A defect that moves the Fermi level also moves all the peaks together, which isn't counted. A charged defect's own potential is counted, with no screening by free carriers or by a nearby defect of the other sign. The initial-state part is from the Kohn–Sham core level in the ground state, and the screening part is the rest, which is negative where the electrons screen the hole better than at the reference. The final state is the one that an SCF with a closed shell reached, and there are no satellites, widths or intensities. Few atoms lie beside a dilute defect, so a shift doesn't show that its peak could be seen. A small v is a vacancy.", "lab_check": "This method missed its lab check, whose mark was a mean miss of 25%. On 36 shifts of a host's atom with one or two known bonds changed, r²SCAN's mean miss was 0.63 eV, or 56% of the measured shifts' mean size (59% in HSE06 and 52% in PBEsol). Of the 34 that were measured at 0.3 eV or more, it gave 33 the right sign and 1 almost no shift, but it gave the smaller shift of Si–H in silicon the wrong sign. All are lines of O, C, Si, Ge or As, so no metal's line was checked, and none was measured at a lone defect in a bulk crystal. They are of the same bond at a surface, at an interface or in a film, where its strain, screening and charge differ. Our shift was too large in 13 of the 14 where our defect was charged (mostly O–H), and too small in 15 of the 22 where it was neutral. On 6 shifts between two forms of a guest, mostly in heavily doped or implanted samples, r²SCAN's mean miss was 2.55 eV (89%), with every sign right. Most of that miss is from two shifts in SiO₂ between forms of opposite charge, which it made about 2.5 times too large.", "known_error": "In our tests in r²SCAN, a cell about twice as large moved 35 shifts at 16 charged defects by a mean 0.02 eV (1.5% of their mean size) and at most 0.08, and 12 shifts at 6 neutral ones by a mean 0.04 eV (6%) and at most 0.15, at a deep defect in silicon. A cutoff of 600 eV with harder PAW files for the light elements moved 20 shifts by a mean 0.01 eV (0.7%). Like atoms' core levels in the perfect cells differ by up to 0.04 eV, and mostly by under 0.01, so a shift of under 0.1 eV means little. Searching 61 defects again, with three times the random moves, found a lower state at 7 of their 183 stable charges (4%).", "lines": [{"line": "F 1s", "atom": "F1", "which": "the defect's own F", "neighbours_in_r²SCAN": "2 Zr at 2.23 to 2.24 Å, 7 O at 2.38 to 2.75 Å and 1 Ca at 2.47 Å", "Bader_charge_in_r²SCAN_e": -0.81, "against": "the line of F_O(+1) in the same crystal", "shift_eV": {"r²SCAN": -2.31, "HSE06": -2.41, "PBEsol": -2.2}, "agreement_between_methods": "The three methods agree on the sign. They span 0.21 eV, or 9% of their mean size.", "parts_in_r²SCAN_eV": {"initial_state": -2.18, "screening": -0.13}, "alignment_and_images_included_in_r²SCAN_eV": -0.65, "reference_sites_in_r²SCAN": [{"neighbours": "3 Zr at 2.17 to 2.30 Å and 6 O at 2.50 to 2.80 Å", "Bader_charge_e": -0.8}]}, {"line": "Ca 2p", "atom": "Ca2", "which": "the defect's own Ca", "neighbours_in_r²SCAN": "7 O at 2.25 to 2.48 Å and 1 F at 2.47 Å", "Bader_charge_in_r²SCAN_e": 1.58, "against": "the line of Ca_Zr(-2) in the same crystal", "shift_eV": {"r²SCAN": 0.25, "HSE06": 0.24, "PBEsol": 0.21}, "agreement_between_methods": "The three methods agree on the sign. They span 0.04 eV, or 17% of their mean size.", "parts_in_r²SCAN_eV": {"initial_state": 0.25, "screening": 0.0}, "alignment_and_images_included_in_r²SCAN_eV": -0.1, "reference_sites_in_r²SCAN": [{"neighbours": "7 O at 2.21 to 2.41 Å", "Bader_charge_e": 1.56}]}, {"line": "O 1s", "atom": "O8", "which": "the O whose bonds the defect changes most, or one of several such, which is on or near a site of its own, 2.3 Å from the nearest part of the defect", "neighbours_in_r²SCAN": "3 Zr at 1.99 to 2.86 Å, 1 Ca at 2.35 Å, 1 F at 2.39 Å and 1 O at 2.43 Å", "Bader_charge_in_r²SCAN_e": -1.28, "against": "the line of O on the same kind of site in the perfect crystal", "shift_eV": {"r²SCAN": -1.26, "HSE06": -1.31, "PBEsol": -1.2}, "shift_from_the_mean_line_of_all_its_sites_eV": {"r²SCAN": -1.48, "HSE06": -1.56, "PBEsol": -1.42}, "agreement_between_methods": "The three methods agree on the sign. They span 0.11 eV, or 9% of their mean size.", "parts_in_r²SCAN_eV": {"initial_state": -1.23, "screening": -0.03}, "alignment_and_images_included_in_r²SCAN_eV": -0.48, "reference_sites_in_r²SCAN": [{"share": 0.5, "neighbours": "4 Zr at 2.15 to 2.27 Å", "Bader_charge_e": -1.36, "shift_from_the_mean_eV": 0.22}, {"is_this_atom's": true, "share": 0.5, "neighbours": "3 Zr at 2.05 to 2.16 Å", "Bader_charge_e": -1.3, "shift_from_the_mean_eV": -0.22}]}], "structure_in_r²SCAN": {"shape": "One F lies between the sites, with 2 Zr at 2.23 to 2.24 Å, 7 O at 2.38 to 2.75 Å and 1 Ca at 2.47 Å. One Ca lies on a 7-fold site of Zr, with 7 O at 2.25 to 2.48 Å and 1 F at 2.47 Å. Those two atoms are 2.47 Å apart. Of the host's other atoms, these have drawn together: Zr–O from 3.74 to 2.86 Å.", "largest_force_eV_per_Å": 0.03, "triplet_above_the_closed_shell_at_this_structure_and_k_point_eV": 4.21, "nearest_and_most_shifted_atoms": {"columns": "atom, x, y and z (Å from the defect's middle), Bader charge (e), and initial-state shift (eV; Ca 2p, F 1s, O 1s and Zr 3d) from its own site in the perfect crystal, or for one of the defect's own atoms from its reference", "rows": ["F1 1.140 -0.157 -0.447 -0.81 -2.18", "Ca2 -1.139 0.157 0.448 +1.58 +0.25", "Zr3 1.571 -2.292 0.045 +2.64 -0.57", "Zr4 2.036 -0.177 -2.498 +2.67 -0.33", "O5 -0.155 2.066 -0.226 -1.27 -1.11", "O6 -1.968 -1.346 -1.047 -1.36 -0.81", "O7 -0.394 0.991 2.447 -1.29 -0.87", "O8 0.263 -1.510 1.320 -1.28 -1.23", "O9 0.986 -1.913 -2.050 -1.29 -0.60", "O10 2.834 1.384 -1.204 -1.34 -0.52", "O11 -2.494 -1.372 1.745 -1.33 -0.75", "O12 -2.910 1.433 1.542 -1.36 -0.90", "O13 -2.478 1.370 -1.251 -1.35 -0.85", "O14 3.312 -1.252 -0.950 -1.36 -0.66", "O15 2.319 1.399 1.462 -1.36 -0.54", "O16 0.333 0.926 -2.847 -1.31 -0.39"]}, "references": {"Ca_Zr(-2)": "One Ca lies on a 7-fold site of Zr, with 7 O at 2.21 to 2.41 Å.", "F_O(+1)": "One F lies on a 3-fold site of O, with 3 Zr at 2.17 to 2.30 Å and 6 O at 2.50 to 2.80 Å. The site of O that holds F is of kind 2 of 2, which has 3 Zr at 2.05 to 2.16 Å in the perfect crystal."}, "primitive_cell_Å": ["5.1534 0.0000 -0.0098", "0.0000 5.2249 0.0000", "-0.8617 0.0000 5.2606"], "supercell_matrix": [[-1, -2, -1], [1, -2, 1], [-2, 1, 1]], "nearest_image_Å": 12.5}, "run_times": ["r²SCAN relaxation in VASP, with core levels and a triplet's single point, 3 runs (144 to 145 atoms): 763 to 1,197 s each on 16 vCPUs (AMD EPYC, Intel Xeon).", "r²SCAN relaxation of the perfect cell in VASP, with core levels and Bader charges (144 atoms): 405 s on 16 vCPUs (AMD EPYC).", "r²SCAN single point in VASP, and its Bader charges in critic2, 4 runs (144 to 145 atoms): 243 to 431 s each on 16 vCPUs (AMD EPYC).", "r²SCAN single points without a core hole and with each, in VASP, from a semilocal warm-up, 4 runs (144 to 145 atoms): 260 to 1,211 s each on 16 vCPUs (AMD EPYC).", "HSE06 single point without a core hole, in VASP, from a semilocal warm-up, 4 runs (144 to 145 atoms): 1,163 to 1,397 s each on 16 vCPUs (AMD EPYC).", "HSE06 single point with a core hole, in VASP, from a semilocal warm-up, 7 runs (144 to 145 atoms): 670 to 1,295 s each on 16 vCPUs (AMD EPYC, Intel Xeon).", "PBEsol single points without a core hole and with each, in VASP, from a semilocal warm-up, 4 runs (144 to 145 atoms): 249 to 523 s each on 16 vCPUs (AMD EPYC).", "PBEsol single point without a core hole, in VASP, from a semilocal warm-up (144 atoms): 140 s on 16 vCPUs (AMD EPYC)."]}